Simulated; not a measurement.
{"formula": "HgCd2Te3", "space_group": "Cmc2_1", "property": "self-trapping of a carrier as a small polaron", "of": {"carrier": "hole"}, "method": {"name": "r²SCAN+rVV10 supercell at one k-point, searched from several distortions in PBEsol, with the carrier's self-interaction avoided by taking its energy from an orbital of the distorted, neutral cell and its forces from a run with a twentieth of it", "program": "VASP 6.6.1, with our DFT code for the permittivities", "known_error": "In 34 cases in oxides and halides, of which only three were free holes, it agreed with measurement on whether a carrier traps itself."}, "notes": ["A starting distortion around a single atom was calculated for Te, and for no other element.", "The values leave out spin–orbit coupling.", "The remaining notes are on the crystal's structure and ground state.", "The ground state's two gaps alone don't show whether spin–orbit coupling has inverted the bands.", "Without spin–orbit coupling, a narrow gap in r²SCAN+rVV10 of a compound of Sb, Te, Hg or Tl can be too wide as well as too narrow.", "With spin–orbit coupling a gap in r²SCAN+rVV10 is usually too narrow, unless the bands are inverted, so it needn't be nearer the real one than the gap without."], "caution": "Some of these results are doubtful; see the notes after them.", "structure": {"cell": {"a": 13.802, "b": 7.971, "c": 7.563}, "sites": [["Hg", "4a", 0, 0.1668, 0], ["Cd", "8b", 0.1669, 0.3333, 0.4988], ["Te", "4a", 0, 0.167, 0.374], ["Te", "8b", 0.1669, 0.3338, 0.8723]], "relaxed_in": "r²SCAN+rVV10", "starting_structure": "a calculated one from the Open Quantum Materials Database"}, "values": {"trapping_energy_eV": 0.0}, "ground_state": {"method": "r²SCAN+rVV10", "program": "our DFT code", "energy_above_hull_meV_per_atom": 8, "magnetic_order": "none"}, "notes_on_the_results": {"notes": ["The supercell has 48 atoms, and its images lie 11.0 Å apart. In that cell, at one mean-value k-point, away from Γ, VASP relaxed four starting distortions with PBEsol, in which none bound the hole, and then the likeliest of them with r²SCAN+rVV10. In r²SCAN+rVV10, at that k-point, the undistorted cell's highest filled orbital is 78% on Te, 11% on Cd and 10% on Hg, counting only what lies within spheres about the atoms.", "No self-trapped hole was found. From the likeliest starting structure it spread too far to count as localised in both functionals, even when the forces that it exerts on the atoms were artificially increased. So the trapping energy is given as 0. A large polaron, wider than the cell, isn't ruled out.", "Another form of this crystal is 4 meV per atom lower, so this one may be unstable to a distortion that this supercell can't hold."]}, "run_times": {"this_property": ["Our DFT code, r²SCAN single point, 2 runs (12 atoms): 16 s (3×3×3 k-mesh) and 32 s (90 k-points) on 4 vCPUs (AMD EPYC).", "Our DFT code, r²SCAN single point with band energies (12 atoms, 60 k-points, bands at 70 k-points): 29 s on 16 vCPUs (AMD EPYC).", "Our DFT code, r²SCAN single point with band energies (12 atoms, 60 k-points, bands at 4 k-points): 26 s on 4 vCPUs (AMD EPYC).", "Our DFT code, r²SCAN DFPT Γ-point phonons, permittivity and Born charges with their ground state (12 atoms, 90 k-points, further k-points of its own for the field's response): 3.2 min on 16 vCPUs (AMD EPYC)."]}}